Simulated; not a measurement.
{"formula": "BaCaGa", "space_group": "C2/m", "property": "Bader charges", "method": {"name": "r²SCAN, with Bader's analysis of the density", "program": "our DFT code", "known_error": "In our tests on over 100 crystals, our DFT code's and VASP's mean charges of an element differed by 0.01 e in the median, and by about 0.3 e at most, in perchlorates, where our DFT code's match a calculation with all the electrons."}, "notes": ["A Bader charge is not an oxidation state: in a salt it's usually smaller, and in an alloy it also counts how the atoms share the space.", "Our own script averages the atoms' charges, and gives any maximum of the density on a bond between two like atoms of a non-metal or metalloid to those atoms.", "Electrons between the atoms, as in an electride, count as an atom's unless the density has a maximum there."], "values": {"mean_charges_e": {"Ba": 0.86, "Ca": 1.06, "Ga": -1.92}, "mean_basin_volumes_Å3": {"Ba": 36.6, "Ca": 23.4, "Ga": 48.2}}, "structure": {"cell": {"a": 14.778, "b": 3.925, "c": 7.764, "beta": 106.02}, "sites": [["Ba", "4i", 0.1235, 0, 0.0658], ["Ca", "4i", 0.1329, 0, 0.5614], ["Ga", "4i", 0.4942, 0, 0.3003]], "relaxed_in": "r²SCAN", "starting_structure": "a calculated one from the Alexandria database"}, "ground_state": {"method": "r²SCAN", "program": "our DFT code", "energy_above_hull_meV_per_atom": 43, "magnetic_order": "none"}, "run_times": {"this_property": ["Our DFT code, r²SCAN single point with Bader charges (6 atoms, 480 k-points): 8 s on 16 vCPUs (AMD EPYC)."]}}